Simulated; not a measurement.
{"material": "amorphous Sc₃₈Ta₃₄Zr₂₈ oxide", "family": "amorphous high-κ oxides", "design": {"base": "Ta", "second": "Zr", "second_percent": 28, "third": "Sc", "third_percent": 38, "fourth": null, "fourth_percent": 0, "nitrogen": 0}, "nominal_atomic_percent": {"O": 66.44, "Sc": 12.75, "Ta": 11.41, "Zr": 9.4}, "method": "The learned potential PET-MAD-S 1.6 cooled 6 melts of about 99 atoms (starting temperature 4200 to 4400 K) at 91 to 97 K/ps, with its pressure corrected to DFT's, to 45% of their starting temperature, and then to 300 K in a few ps. r²SCAN+rVV10 then relaxed each glass's atoms and volume at 0 K. Springs kept the hot anions from pairing. So fast a quench leaves more disorder than a real glass has, and the composition may really crystallise or unmix. VASP then calculated the cells in r²SCAN+rVV10 at one k-point, without spin. A cell counts as relaxed if no force is over 0.15 eV/Å. A learned potential proposes how the ions follow a strain or a field, and directions in which it slides are pinned. That can leave one cell's modulus a fifth too high. The moduli are Voigt's averages, an upper bound. Neighbours are counted within 1.32 times the cation's usual distance to its three nearest anions, and their means are over the cations. The mean bond length averages each kind of bond's median. The formation energy is from the elements' crystals and molecules, whose runs had their own cutoff and k-meshes, with no correction. The electrons' responses are plain r²SCAN's. The spectrum is of independent electrons on a finer mesh, with the empty bands raised by HSE06's shift. Tauc's line is fitted where α is 30,000 to 200,000 per cm, and no gap is given where it ends well below the cells' lowest transitions. The index is at 633 nm, from ε∞ in a finite field, with that spectrum's dispersion.", "check_against_measurements": {"summary": "Against measurements on dense films and bulk glasses of oxides and oxynitrides, this method's mean error, and its root-mean-square error in a change, were: density 1% low and 5% (45 cases); Young's modulus 18% low and 21% (29 cases); index 1% high and 3% (34 cases); dielectric constant κ 3% low and 37% (76 cases); Tauc gap 13% low and 23% (31 cases, and 1 with no value). Over amorphous materials of all sorts, they were 1% high and 2% for 50 bond lengths, and 1% high and 13% for 53 coordination numbers. No formation energy or thermal conductivity was compared.", "properties": {"density": {"bar": "met", "least_change_taken_as_resolved": "12%"}, "Young's modulus": {"bar": "missed, with an error in a change of 21% (23% among films), against a bar of 11% and 64% for predicting no change", "least_change_taken_as_resolved": "26%"}, "refractive index": {"bar": "missed, with an error in a change of 4.1% among films, against a bar of 3.5% and 19% for predicting no change", "least_change_taken_as_resolved": "7%"}, "dielectric constant κ": {"bar": "missed, with an error in a change of 37% (45% among films), against a bar of 15% and 90% for predicting no change", "least_change_taken_as_resolved": "57%"}, "Tauc gap": {"bar": "missed, with an error in a change of 23%, against a bar of 9% and 39% for predicting no change", "least_change_taken_as_resolved": "26%"}, "mean bond length": {"bar": "missed, with an error in a change of 2.7% among films, against a bar of 2% and 22% for predicting no change", "least_change_taken_as_resolved": "4%"}, "mean coordination number": {"bar": "missed, with an error in a change of 13% (15% among films), against a bar of 10% and 69% for predicting no change", "least_change_taken_as_resolved": "17%"}}}, "density_g_per_cm3": {"mean": 6.142, "standard_error": 0.034, "cells": 6}, "youngs_modulus_gpa": {"mean": 124.467, "standard_error": 2.864, "cells": 6}, "refractive_index": {"mean": 2.149, "standard_error": 0.007, "cells": 4}, "static_dielectric_constant": {"mean": 21.314, "standard_error": 1.075, "cells": 4}, "tauc_gap_ev": {"mean": 4.905, "standard_error": 0.043, "cells": 4}, "mean_coordination": {"mean": 6.135, "standard_error": 0.032, "cells": 6}, "mean_bond_length_angstrom": {"mean": 2.078, "standard_error": 0.005, "cells": 6}, "formation_energy_ev_per_atom": {"mean": -3.475, "standard_error": 0.009, "cells": 6}, "reuss_lower_bound_on_youngs_modulus_gpa": 110.886, "neighbours": {"O": {"Sc": {"number": 1.177, "median_distance_angstrom": 2.121}, "Ta": {"number": 0.992, "median_distance_angstrom": 1.972}, "Zr": {"number": 0.929, "median_distance_angstrom": 2.135}}, "Sc": {"O": {"number": 6.132, "median_distance_angstrom": 2.121}}, "Ta": {"O": {"number": 5.779, "median_distance_angstrom": 1.972}}, "Zr": {"O": {"number": 6.571, "median_distance_angstrom": 2.135}}}, "spectrum": {"note": "Near and below the gap it includes the defect states that so fast a quench leaves.", "photon_energy_ev": [3.9, 4.4, 4.9, 5.4, 5.9, 6.4, 6.9, 7.4, 7.9], "epsilon_2": [0.0, 0.0, 0.036, 0.511, 1.884, 3.75, 5.273, 5.892, 5.976]}, "notes_on_the_results": {"remarks": ["HSE06's highest filled and lowest empty levels at Γ, which may be a defect's, lie 5.09, 4.69, 4.99, 4.87 eV apart in the cells. It puts the six levels on each side of the gap 1.10 eV further apart, on average, than r²SCAN does.", "Tauc's line is fitted to the cells' mean r²SCAN spectrum of independent electrons, raised by that much, where α is 30,000 to 200,000 cm⁻¹. α first reaches 10,000 cm⁻¹ at 5.05 eV and 100,000 cm⁻¹ at 5.60 eV.", "The cells' own indices are 2.166, 2.134, 2.145, 2.152, and those cells' mean density is 6.102 g/cm³."]}, "run_times": ["melt and quench on the learned potential PET-MAD-S 1.6 (with VASP's single points, to correct its pressure), 6 runs (98 to 101 atoms): 6,114 to 7,599 s each on 4 vCPUs (AMD EPYC).", "r²SCAN+rVV10 relaxation in VASP, 6 runs (98 to 101 atoms): 369 to 1,261 s each on 16 vCPUs (AMD EPYC).", "r²SCAN response to a field in VASP, 4 runs (98 to 101 atoms): 1,568 to 2,919 s each on 16 vCPUs (AMD EPYC, Intel Xeon).", "r²SCAN+rVV10 force constants in VASP, 4 runs (98 to 101 atoms): 530 to 969 s each on 16 vCPUs (AMD EPYC).", "r²SCAN+rVV10 elastic constants in VASP, 6 runs (98 to 101 atoms): 953 to 1,431 s each on 16 vCPUs (AMD EPYC).", "HSE06 levels in VASP, 4 runs (98 to 101 atoms): 218 to 714 s each on 16 vCPUs (AMD EPYC).", "r²SCAN optical spectrum in VASP, 4 runs (98 to 101 atoms): 467 to 1,326 s each on 16 vCPUs (AMD EPYC)."]}